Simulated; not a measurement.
{"formula": "Ti2WZn", "space_group": "Fm-3m", "property": "Bader charges", "method": {"name": "r²SCAN, with Bader's analysis of the density", "program": "our DFT code", "known_error": "In our tests on over 100 crystals, our DFT code's and VASP's mean charges of an element differed by 0.01 e in the median, and by about 0.3 e at most, in perchlorates, where our DFT code's match a calculation with all the electrons."}, "notes": ["A Bader charge is not an oxidation state: in a salt it's usually smaller, and in an alloy it also counts how the atoms share the space.", "Our own script averages the atoms' charges, and gives any maximum of the density on a bond between two like atoms of a non-metal or metalloid to those atoms.", "Electrons between the atoms, as in an electride, count as an atom's unless the density has a maximum there.", "The values leave out spin–orbit coupling."], "values": {"mean_charges_e": {"Ti": 1.21, "W": -1.66, "Zn": -0.76}, "mean_basin_volumes_Å3": {"Ti": 10.6, "W": 24.8, "Zn": 16.3}}, "structure": {"cell": {"a": 6.289}, "sites": [["Ti", "8c", 0.25, 0.25, 0.25], ["W", "4a", 0, 0, 0], ["Zn", "4b", 0.5, 0.5, 0.5]], "relaxed_in": "r²SCAN", "starting_structure": "a calculated one from the Alexandria database"}, "ground_state": {"method": "r²SCAN", "program": "our DFT code", "energy_above_hull_meV_per_atom": 78, "magnetic_order": "none"}, "run_times": {"this_property": ["Our DFT code, r²SCAN single point with Bader charges (4 atoms, 15×15×15 k-mesh): 20 s on 4 vCPUs (Intel Xeon)."]}}